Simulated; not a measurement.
{"formula": "YPu5P6", "space_group": "C2/m", "property": "electric field gradients and quadrupole couplings", "method": {"name": "r²SCAN", "program": "dft", "known_error": "In our tests on 74 crystals, none a known magnet or with a U, 83 quadrupole couplings lay typically 10% from the measured ones, but small ones can be far off, and in four salts with nearly degenerate d orbitals Fe's Mössbauer splittings were mostly 1.6 to 3 times too large."}, "notes": ["The gradients are for atoms at rest. Vzz is the tensor's principal value of largest size. A site's number counts its element's sites in the structure's order.", "Spin–orbit coupling is left out, which can move the gradients at and beside Pu. In our tests it moved some heavy elements' by next to nothing, and Bi's in Bi₂Se₃ by over half.", "The gradients are those of the magnetic state, whose order, uneven filling of the orbitals or slight distortion can give a site a gradient or an asymmetry that the structure's symmetry forbids. Where it makes a site's atoms differ, the largest is given.", "The remaining notes are on the crystal's structure and ground state.", "A partly filled 5f shell has several states in r²SCAN, and a calculation can end in one that is up to 0.1 eV per atom above the lowest, with another gap and another ranking of the magnetic orders. In our tests, r²SCAN's volumes for metals with moments on plutonium ran from 6% too small to 10% too large.", "The ground state's moments on plutonium are the spins alone, without the orbital moments that spin–orbit coupling brings. The real moments on plutonium, and their order, may be quite different, and in many such metals they vanish.", "DFT can miss strong correlation in the 5f bands of plutonium, so the real states at the Fermi level may be quite different.", "r²SCAN can give a metal moments that are too large, or that the real one lacks, and can choose the wrong order."], "caution": "Some of these results are doubtful; see the notes after them.", "structure": {"cell": {"a": 7.006, "b": 12.128, "c": 7.013, "beta": 109.47}, "sites": [["Y", "2a", 0, 0, 0], ["Pu", "2d", 0, 0.5, 0.5], ["Pu", "4g", 0, 0.3334, 0], ["Pu", "4h", 0, 0.1661, 0.5], ["P", "4i", 0.2512, 0, 0.7497], ["P", "8j", 0.2498, 0.333, 0.751]], "relaxed_in": "r²SCAN", "starting_structure": "a calculated one from the Alexandria database"}, "values": {"sites": {"Y": {"Vzz_1e21_V_per_m2": 0.37, "asymmetry": 0.31}, "Pu1": {"Vzz_1e21_V_per_m2": null}, "Pu2": {"Vzz_1e21_V_per_m2": null}, "Pu3": {"Vzz_1e21_V_per_m2": null}, "P1": {"Vzz_1e21_V_per_m2": 0.81, "asymmetry": 0.16, "Vzz_axis": "along its bonds to Pu and Y"}, "P2": {"Vzz_1e21_V_per_m2": 0.72, "asymmetry": 0.39, "Vzz_axis": "along its bonds to Pu and Y"}}}, "ground_state": {"method": "r²SCAN", "program": "dft", "energy_above_hull_meV_per_atom": 0, "magnetic_order": "ferromagnetic"}, "notes_on_the_results": {"notes": ["In 10²¹ V/m², Vzz comes out as −12.0 (asymmetry 0.62) at Pu1, +13.1 (asymmetry 0.38) at Pu2 and +13.2 (asymmetry 0.92) at Pu3. That isn't given as a value, since the f shell may be partly filled, and this calculation can't be relied on for which of its orbitals are filled.", "By Löwdin's projections, P1's p orbital along the axis of Vzz holds 1.24 electrons, and the two across it 1.24 each on average; P2's p orbital along the axis of Vzz holds 1.24 electrons, and the two across it 1.25 each on average. These counts move charge from anions to cations, so they compare only between sites with like neighbours, and to about 0.03 electron. In our tests an imbalance of under 0.2 electron followed the gradient poorly.", "At Y, a coarser mesh of k-points may change the gradient by up to a quarter, or by 0.04 × 10²¹ V/m² where it is small.", "Where the asymmetry is near 1, Vzz's sign and axis say little.", "The remaining notes are on the crystal's structure and ground state.", "Spin–orbit coupling takes the ground state's density of states at the Fermi level from 0.88 to 1.11 per eV per atom. So large a change may come from a sharp peak, and is then unreliable."]}, "run_times": {"this_property": ["r²SCAN single point with electric field gradients, with its SCF unconverged, 2 runs (12 atoms, 9×9×9 k-mesh, spin-polarised): 4.7 to 8.4 min each on 16 vCPUs (AMD EPYC).", "r²SCAN single point with electric field gradients (12 atoms, 9×9×9 k-mesh, spin-polarised): 8.2 min on 32 vCPUs (AMD EPYC).", "r²SCAN single point with electric field gradients (12 atoms, 288 k-points, spin-polarised): 6.7 min on 16 vCPUs (AMD EPYC).", "r²SCAN single point (12 atoms, 288 k-points, spin-polarised): 10 min on 16 vCPUs (Intel Xeon).", "Together these used 12 vCPU-hours."]}}